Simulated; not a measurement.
{"formula": "BaCuO2(O2)", "space_group": "P-1", "property": "phonon spectrum", "method": {"name": "harmonic phonons by finite displacements in r²SCAN", "program": "The DFT code for the forces and phonopy 4.13 for the interpolation, with our own scripts for the force constants and sums", "known_error": "In our tests of r²SCAN on magnetic insulators, mostly with a U, the highest optical frequency at Γ, without any longitudinal shift, was typically 1% from the measured one and at worst 35% (17 crystals), and the entropy, which lacks the spins' part, up to 22% too low (4)."}, "notes": ["The force constants are from frozen waves at 8 distinct wavevectors, on a superlattice that is at least 9 Å across.", "The LO–TO splitting is from Born charges and ε∞ found by perturbation theory with PBEsol, on the crystal as relaxed in PBEsol, so the longitudinal modes and the highest frequency are less sure than the rest.", "On a superlattice under 10 Å across the displacements may be off by 5% or more, since it has few of the long waves on which they rest.", "The sums over the modes are given whether or not the crystal survives to each temperature, and leave out anharmonicity, thermal expansion and the spins' part.", "An instability between the calculated wavevectors could be missed, as could a weak one to a uniform strain.", "The Debye temperature is that of a Debye spectrum with the same mean frequency, and can lie far from the usual one, which rests on the sound waves.", "The dispersion's lines are in the reciprocal axes of the conventional cell, and run from Γ up to the wave that doubles the primitive cell. A point with * is interpolated, which is least sure for the lowest branches, and can make a real mode imaginary. At ζ = 0 the longitudinal modes have their shift for that direction. On a superlattice under 10 Å across, a low mode with * can be off by half or more, as one was in our test of HfVGe.", "Wavevectors q are in the reciprocal axes of the conventional cell.", "The remaining notes are on the crystal's structure and ground state.", "Where the moments lie on non-metals, the gap in r²SCAN can be far narrower than a hybrid functional's.", "r²SCAN can choose the wrong magnetic order, or give one to a crystal that really has none."], "values": {"has_imaginary_modes": false, "highest_frequency_cm-1": 1182, "optical_frequencies_at_gamma_cm-1": [74, 79, 95, 95, 112, 123, 146, 148, 156, 173, 186, 201, 213, 226, 230, 250, 256, 272, 303, 322, 337, 354, 365, 486, 502, 557, 576, 600, 603, 670, 674, 1146, 1180], "frequencies_at_zone_boundary_cm-1": {"q = (0, 1/2, 1/2)": [29, 60, 66, 80, 85, 98, 105, 110, 126, 135, 137, 168, 171, 191, 196, 214, 228, 234, 245, 262, 270, 303, 331, 341, 351, 366, 483, 506, 558, 577, 593, 609, 676, 681, 1148, 1178], "q = (1/2, 0, 1/2)": [33, 62, 72, 92, 95, 104, 108, 119, 124, 138, 140, 141, 170, 179, 201, 223, 230, 243, 243, 250, 263, 316, 327, 342, 379, 383, 484, 503, 555, 573, 603, 604, 664, 671, 1146, 1182], "q = (0, 0, 1/2)": [36, 46, 50, 57, 88, 92, 100, 114, 117, 143, 149, 160, 170, 191, 203, 214, 225, 237, 238, 254, 291, 306, 327, 339, 352, 368, 482, 507, 558, 578, 601, 611, 671, 691, 1149, 1179], "q = (1/2, 1/2, 0)": [45, 72, 77, 78, 92, 98, 101, 115, 118, 142, 145, 158, 161, 169, 200, 220, 237, 240, 243, 250, 266, 316, 325, 345, 366, 388, 488, 507, 557, 575, 593, 607, 667, 668, 1151, 1174], "q = (0, 1/2, 0)": [48, 58, 66, 75, 82, 104, 113, 122, 125, 140, 145, 155, 167, 182, 204, 213, 225, 229, 231, 257, 284, 303, 321, 340, 354, 370, 487, 503, 558, 575, 596, 603, 681, 698, 1146, 1181], "q = (1/2, 1/2, 1/2)": [53, 62, 67, 83, 84, 106, 107, 109, 126, 129, 145, 147, 164, 184, 208, 213, 225, 231, 243, 254, 286, 318, 325, 346, 366, 383, 493, 504, 555, 582, 593, 604, 664, 667, 1145, 1180], "q = (1/2, 0, 0)": [58, 72, 79, 88, 97, 105, 112, 114, 122, 132, 137, 159, 167, 168, 200, 215, 220, 239, 240, 244, 291, 313, 325, 342, 377, 382, 480, 508, 555, 575, 602, 608, 663, 669, 1154, 1175]}, "dispersion_cm-1": {"(ζ, 0, 0)": {"ζ = 0": [0, 0, 0, 74, 79, 95, 108, 112, 123, 148, 148, 156, 174, 186, 201, 213, 226, 230, 253, 256, 272, 306, 324, 337, 365, 372, 486, 502, 557, 579, 600, 613, 674, 675, 1156, 1180], "ζ = 1/4*": [37, 45, 58, 84, 90, 105, 110, 111, 121, 142, 145, 155, 162, 185, 196, 214, 228, 234, 238, 253, 283, 310, 325, 340, 370, 378, 484, 504, 556, 577, 601, 610, 669, 672, 1155, 1178], "ζ = 1/2": [58, 72, 79, 88, 97, 105, 112, 114, 122, 132, 137, 159, 167, 168, 200, 215, 220, 239, 240, 244, 291, 313, 325, 342, 377, 382, 480, 508, 555, 575, 602, 608, 663, 669, 1154, 1175]}, "(0, ζ, 0)": {"ζ = 0": [0, 0, 0, 74, 79, 95, 97, 112, 123, 148, 156, 173, 180, 186, 201, 214, 226, 230, 250, 256, 272, 303, 323, 337, 354, 365, 488, 502, 557, 576, 600, 604, 674, 701, 1148, 1180], "ζ = 1/4*": [29, 40, 66, 73, 83, 87, 101, 115, 124, 144, 156, 165, 172, 186, 203, 213, 225, 230, 239, 257, 279, 303, 322, 338, 354, 368, 487, 502, 557, 575, 598, 604, 677, 700, 1147, 1180], "ζ = 1/2": [48, 58, 66, 75, 82, 104, 113, 122, 125, 140, 145, 155, 167, 182, 204, 213, 225, 229, 231, 257, 284, 303, 321, 340, 354, 370, 487, 503, 558, 575, 596, 603, 681, 698, 1146, 1181]}, "(0, 0, ζ)": {"ζ = 0": [0, 0, 0, 74, 79, 95, 111, 112, 123, 148, 148, 158, 178, 186, 201, 214, 226, 230, 253, 256, 272, 309, 328, 337, 354, 365, 486, 502, 557, 578, 600, 611, 674, 681, 1148, 1180], "ζ = 1/4*": [21, 28, 44, 67, 75, 98, 105, 112, 122, 143, 149, 162, 172, 193, 203, 206, 231, 235, 239, 258, 282, 307, 328, 338, 353, 367, 484, 505, 558, 578, 600, 611, 671, 687, 1148, 1180], "ζ = 1/2": [36, 46, 50, 57, 88, 92, 100, 114, 117, 143, 149, 160, 170, 191, 203, 214, 225, 237, 238, 254, 291, 306, 327, 339, 352, 368, 482, 507, 558, 578, 601, 611, 671, 691, 1149, 1179]}}, "density_of_states": {"bin_width_cm-1": 100, "percent_of_modes": [16, 24, 19, 14, 3, 10, 9, 0, 0, 0, 0, 6]}, "mean_frequency_cm-1": 332, "mean_frequency_by_element_cm-1": {"Ba": 97, "Cu": 266, "O": 406}, "debye_temperature_of_the_mean_frequency_K": 636, "widest_gap_cm-1": 440, "branch_groups": [{"branches": 21, "range_cm-1": [0, 291], "kinetic_energy_percent": {"O": 53, "Ba": 28, "Cu": 19}}, {"branches": 5, "range_cm-1": [303, 388], "kinetic_energy_percent": {"O": 80, "Cu": 19}}, {"branches": 1, "range_cm-1": [480, 493], "kinetic_energy_percent": {"O": 100}}, {"branches": 1, "range_cm-1": [501, 508], "kinetic_energy_percent": {"O": 98}}, {"branches": 1, "range_cm-1": [555, 558], "kinetic_energy_percent": {"O": 91}}, {"branches": 1, "range_cm-1": [572, 582], "kinetic_energy_percent": {"O": 90}}, {"branches": 2, "range_cm-1": [593, 622], "kinetic_energy_percent": {"O": 85, "Cu": 15}}, {"branches": 2, "range_cm-1": [663, 705], "kinetic_energy_percent": {"O": 70, "Cu": 30}}, {"branches": 1, "range_cm-1": [1145, 1162], "kinetic_energy_percent": {"O": 100}}, {"branches": 1, "range_cm-1": [1174, 1182], "kinetic_energy_percent": {"O": 100}}], "zero_point_energy_meV_per_atom": 61.7, "vibrational_free_energy_meV_per_atom": {"50 K": 61, "100 K": 58, "200 K": 45, "298 K": 24, "600 K": -79, "1000 K": -271}, "vibrational_entropy_J_per_K_mol_atoms": {"50 K": 2.7, "100 K": 8.0, "200 K": 17.4, "298 K": 24.7, "600 K": 39.8, "1000 K": 51.9}, "isochoric_heat_capacity_J_per_K_mol_atoms": {"50 K": 4.9, "100 K": 10.5, "200 K": 16.7, "298 K": 19.7, "600 K": 23.1, "1000 K": 24.2}, "isochoric_specific_heat_at_298_K_J_per_g_K": 0.446, "mean_on_site_force_constant_N_per_m": {"Ba": 93, "Cu": 409, "O": 233}, "rms_displacement_along_one_axis_at_298_K_Å": {"Ba": 0.104, "Cu": 0.101, "O": 0.125}, "rms_displacement_along_one_axis_at_0_K_Å": {"Ba": 0.039, "Cu": 0.042, "O": 0.066}, "rms_displacement_by_axis_at_298_K_Å": {"Ba": {"a": 0.099, "b": 0.097, "c": 0.113}, "Cu": {"a": 0.11, "b": 0.088, "c": 0.104}, "O": {"a": 0.126, "b": 0.111, "c": 0.136}}}, "structure": {"cell": {"a": 4.626, "b": 5.967, "c": 6.835, "alpha": 72.58, "beta": 86.85, "gamma": 85.14}, "sites": [["Ba", "2i", 0.22, 0.0949, 0.2058], ["Cu", "2i", 0.1868, 0.3914, 0.6494], ["O", "2i", 0.0675, 0.6947, 0.5058], ["O", "2i", 0.2622, 0.0988, 0.8063], ["O", "2i", 0.3229, 0.6162, 0.1267], ["O", "2i", 0.4649, 0.518, 0.7711]], "relaxed_in": "r²SCAN", "starting_structure": "a calculated one from the Alexandria database"}, "ground_state": {"method": "r²SCAN", "program": "dft", "energy_above_hull_meV_per_atom": 83, "magnetic_order": "antiferromagnetic"}, "notes_on_the_results": {"notes": ["The optical frequencies at Γ are without the shift of the longitudinal modes, which takes none above the highest.", "The zone's boundary is listed only where a wave doubles the cell. The softest mode there has 43% of its kinetic energy on Ba, 29% on Cu and 29% on O.", "The forces are those of its calculated antiferromagnetic order at 0 K."]}, "run_times": {"this_property": ["r²SCAN single point, 163 runs (spin-polarised): from 30 s (12 atoms, 360 k-points) to 2.5 min (24 atoms, 180 k-points) on 16 vCPUs (AMD EPYC), summing to 3.6 h.", "PBEsol single point, 2 runs (12 atoms): 22 s (216 k-points) and 28 s (60 k-points, spin-polarised) on 4 vCPUs (AMD EPYC).", "PBEsol single point (12 atoms, 288 k-points): 8 s on 16 vCPUs (AMD EPYC).", "PBEsol relaxation, 3 runs (12 atoms): from 8 s (120 k-points, 2 steps) to 48 s (112 k-points, spin-polarised, 15 steps) on 16 vCPUs (AMD EPYC), summing to 93 s.", "PBEsol single point with band energies (12 atoms, 128 k-points, bands at 359 k-points): 14 s on 16 vCPUs (AMD EPYC).", "PBEsol single point with band energies, 2 runs (12 atoms, 128 k-points): 18 s (bands at 30 k-points) and 19 s (bands at 37 k-points) on 4 vCPUs (AMD EPYC).", "PBEsol DFPT permittivity and Born charges with their ground state (12 atoms, 216 k-points, further k-points of its own for the field's response): 23 s on 16 vCPUs (AMD EPYC).", "phonopy, phonon spectrum and thermal properties from given force constants (12 atoms): 12 s on 4 vCPUs (Intel Xeon).", "phonopy, phonon density of states from given force constants (12 atoms): 5 s on 4 vCPUs (Intel Xeon).", "phonopy, phonon dispersion from given force constants (12 atoms): 2 s on 4 vCPUs (Intel Xeon).", "Together these used 58 vCPU-hours."]}}